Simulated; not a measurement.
{"formula": "Os(NH3)4(NO)Cl3", "space_group": "I4mm", "property": "lattice thermal conductivity", "of": {"temperature_K": 300}, "method": {"name": "harmonic phonons by finite displacements in r²SCAN+rVV10", "program": "Our DFT code for the forces and phonopy 4.13 for the interpolation, with our own scripts for the force constants and sums", "known_error": "In our tests of r²SCAN, 11 of 136 crystals with a measured structure had an imaginary mode, and in 7 crystals whose lowest mode was at 20i to 73i cm⁻¹, VASP's lay within 9 cm⁻¹ of it."}, "notes": ["The low modes, which move whole molecules or free atoms against one another, weren't tested against measurement.", "The values leave out spin–orbit coupling.", "The remaining notes are on the crystal's structure and ground state.", "In a crystal of molecules, the gap in r²SCAN+rVV10 was typically 35 to 45% narrower than by G₀W₀ in our tests.", "With spin–orbit coupling a gap in r²SCAN+rVV10 is usually too narrow, so it needn't be nearer the real one than the gap without."], "caution": "Some of these results are doubtful; see the notes after them.", "values": {"conductivity_W_per_m_K": null}, "structure": {"cell": {"a": 7.341, "c": 8.322}, "sites": [["Os", "2a", 0, 0, 0.0154], ["O", "2a", 0, 0, 0.3632], ["N", "2a", 0, 0, 0.2233], ["N", "8c", 0.2038, 0.2038, 0.0018], ["H", "8c", 0.2318, 0.2318, 0.8847], ["H", "16e", 0.1621, 0.3218, 0.0566], ["Cl", "2a", 0, 0, 0.7347], ["Cl", "4b", 0, 0.5, 0.2409]], "relaxed_in": "r²SCAN+rVV10", "starting_structure": "a measured one from the Crystallography Open Database"}, "ground_state": {"method": "r²SCAN+rVV10", "program": "our DFT code", "energy_above_hull_meV_per_atom": 63, "magnetic_order": "none"}, "notes_on_the_results": {"notes": ["No conductivity was calculated, since the Boltzmann equation needs every phonon to be real.", "There are imaginary modes at 4 of the 4 wavevectors that were calculated. The lowest calculated mode is 135i cm⁻¹ at Γ. It has 86% of its kinetic energy on H and 14% on N. H moves furthest. So the crystal would distort at 0 K, unless zero-point motion prevents it. Heat can make such a structure stable, which harmonic phonons can't show."]}, "run_times": {"this_property": ["Our DFT code, r²SCAN+rVV10 single point (22 atoms, 4×4×4 k-mesh): 13 s on 4 vCPUs (Intel Xeon).", "Our DFT code, r²SCAN+rVV10 single point, 92 runs: from 5 s (22 atoms, 4×4×4 k-mesh) to 54 s (44 atoms, 32 k-points) on 16 vCPUs (Intel Xeon), summing to 20 min.", "Our DFT code, r²SCAN DFPT permittivity and Born charges with their ground state (22 atoms, 4×4×4 k-mesh, further k-points of its own for the field's response): 6 s on 16 vCPUs (Intel Xeon).", "phonopy, phonon spectrum and thermal properties from given force constants (22 atoms): 5 s on 4 vCPUs (AMD EPYC).", "phonopy, phonon density of states from given force constants (22 atoms): 2 s on 4 vCPUs (AMD EPYC).", "Together these used 5.3 vCPU-hours."]}}